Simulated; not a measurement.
{"formula": "MgUB2O7", "space_group": "Pbcm", "property": "refractive index and optical absorption", "method": {"name": "r²SCAN with spin–orbit coupling, by independent particles, with the shift that would give HSE06's gap without the coupling, and without excitons, local fields or phonons", "program": "dft", "known_error": "In our tests it missed 15 measured gaps of compounds of Tl, Pb or Bi by 0.4 eV on average, mostly too low, and eight refractive indices were 4% too high."}, "notes": ["Each transition is smeared by 0.1 eV, which limits how well an onset is placed.", "The onsets share the error of HSE06's gap.", "The remaining notes are on the crystal's structure and ground state.", "Where empty 5f levels set the gap, that in r²SCAN can be far narrower than a hybrid functional's, and we haven't tested it against measurement.", "With spin–orbit coupling a gap in r²SCAN is usually too narrow, so it needn't be nearer the real one than the gap without."], "caution": "Some of these results are doubtful; see the notes after them.", "values": {"refractive_index_at_long_wavelengths": 1.72, "electronic_permittivity": 2.97, "refractive_index_at_589_nm": 1.75, "refractive_index_at_589_nm_by_polarisation": {"along a": 1.75, "along b": 1.73, "along c": 1.77}, "birefringence_at_long_wavelengths": 0.045, "birefringence_at_589_nm": 0.037, "abbe_number": 34, "onset_of_direct_absorption_at_1_per_μm_eV": 4.15, "onset_above_band_gap_eV": 0.1, "onset_of_direct_absorption_at_10_per_μm_eV": 4.63, "direct_absorption_at_589_nm_per_μm": 0, "efficiency_of_an_ideal_solar_cell_0.5_μm_thick_by_direct_absorption_percent": 0.0}, "structure": {"cell": {"a": 7.345, "b": 9.777, "c": 7.888}, "sites": [["Mg", "4d", 0.2347, 0.0485, 0.25], ["U", "4d", 0.2233, 0.4478, 0.25], ["B", "4d", 0.129, 0.7419, 0.25], ["B", "4d", 0.4686, 0.7879, 0.25], ["O", "4d", 0.0189, 0.6317, 0.25], ["O", "4d", 0.0756, 0.8729, 0.25], ["O", "4d", 0.3157, 0.7024, 0.25], ["O", "4d", 0.3613, 0.2331, 0.25], ["O", "4d", 0.4567, 0.9265, 0.25], ["O", "8e", 0.2266, 0.0498, 0.5207]], "relaxed_in": "r²SCAN", "starting_structure": "a measured one from the Crystallography Open Database"}, "ground_state": {"method": "r²SCAN", "program": "dft", "energy_above_hull_meV_per_atom": 0, "magnetic_order": "none"}, "notes_on_the_results": {"notes": ["Every transition is moved up by 1.78 eV, which without the coupling would make the least direct gap 4.38 eV, as in HSE06. The coupling narrows r²SCAN's least direct gap by 0.30 eV, to 2.30 eV, which the shift makes 4.08 eV. It narrows r²SCAN's band gap by 0.32 eV, and the same change turns the 4.37 eV in HSE06 into 4.05 eV.", "Some polarisation reaches 1 per μm at 4.13 eV, and at 4.54 eV all of them do, a spread of 0.41 eV. By axis, it is first reached at 4.13 eV along a, 4.13 eV along b and 4.54 eV along c.", "Up to 11 eV, the mean ε₂, smoothed by 0.1 eV, has peaks of 1.1 at 5.5 eV, 1.1 at 6.8 eV and 1.4 at 8.9 eV.", "Without the coupling, by the same functional and shift, absorption would reach 1 per μm at 4.48 eV, which is 0.11 eV above its band gap of 4.37 eV; the spread between polarisations would be 0.51 eV; the index at 589 nm would be 1.76; the Abbe number would be 34.8; a film's efficiency would be 0.0%.", "With an empty 5f shell, the real absorption can begin far under HSE06's gap. UO₃'s begins about 1 eV under it (Wei et al., Chem. Sci. 16, 6744, 2025), and uranyl salts absorb from 2.5 eV (Skrodzki et al., Sci. Rep. 8, 11629, 2018), though our HSE06 gives UO₂F₂ a gap of 5.0 eV. r²SCAN misplaces the f levels of uranium, so the transitions from or to them are unreliable.", "A uranyl group also absorbs light from about 2.5 eV (Skrodzki et al., 2018, Sci. Rep. 8, 11629), by an excitation within the group, which a band gap leaves out.", "The remaining notes are on the crystal's structure and ground state.", "The ground state's band edges weren't searched for again with spin–orbit coupling, so its gap with that may be too wide."]}, "run_times": {"this_property": ["r²SCAN single point (44 atoms, 3×3×3 k-mesh): 24 s on 4 vCPUs (AMD EPYC).", "HSE06 single point with band energies (44 atoms, 3×3×3 k-mesh, bands at 7 k-points): 4.2 min on 32 vCPUs (AMD EPYC).", "r²SCAN+SOC single point with band energies (44 atoms, 3×3×3 k-mesh, with a search for the band edges over many further k-points): 23 s on 16 vCPUs (AMD EPYC).", "r²SCAN+SOC single point with independent-particle optics (44 atoms, 24 k-points, 648-point k-mesh for the optics, 346 empty bands): 2.0 h on 32 vCPUs (AMD EPYC).", "r²SCAN single point with independent-particle optics, 2 runs (44 atoms, 317 bands): 60 s (36 k-points, 18-point k-mesh for the optics, k·p interpolation between the k-points) and 2.6 min (24 k-points, 648-point k-mesh for the optics) on 16 vCPUs (AMD EPYC).", "Together these used 69 vCPU-hours."]}}